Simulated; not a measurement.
{"formula": "CaRhF6", "space_group": "P312", "property": "magnetic ground state among collinear orders", "method": {"name": "r²SCAN", "program": "dft", "known_error": "On insulators without a U in our tests, it told rightly whether a magnet has a net moment or is an antiferromagnet in 124 of 135, missed measured ordered moments by 0.4 μB on average, and gave an order to 9 of 22 that really have none. Its competing phases and elements may have used any of our builds. Put on one zero, their energies agreed within 0.13 meV per atom in nine of ten, but about one magnetic run in fifty ended in another state."}, "notes": ["The moments are spins alone, and a site's is that within a sphere whose radius is about 0.4 of its atom's shortest bond. That holds only a third to three quarters of a 4d or 5d ion's spin."], "caution": "Some of these results are doubtful; see the notes after them.", "values": {"magnetic_order": "antiferromagnetic", "kind_of_order_is_decided_in_this_method": true, "net_moment_μB_per_formula_unit": 0.0, "site_moments_μB": {"Rh": [0.58, -0.58], "F": [0.04, -0.04]}, "list_of_orders": [{"order": "the ground state's order (spins opposed in all of the Rh–Rh pairs at 4.98 Å and none at 5.15 Å)", "energy_meV_per_magnetic_atom": -3.1}, {"order": "spins opposed in all of the Rh–Rh pairs at 4.98 Å and 2/3 at 5.15 Å", "energy_meV_per_magnetic_atom": -3.0}, {"order": "spins opposed in half of the Rh–Rh pairs at 4.98 Å and 2/3 at 5.15 Å", "energy_meV_per_magnetic_atom": -1.4}, {"order": "parallel spins", "energy_meV_per_magnetic_atom": 0}]}, "structure": {"cell": {"a": 5.153, "c": 4.983}, "sites": [["Ca", "1a", 0, 0, 0], ["Rh", "1d", "1/3", "2/3", 0.5], ["F", "6l", 0.0335, 0.3677, 0.2725]], "relaxed_in": "r²SCAN", "starting_structure": "a calculated one from the Alexandria database"}, "ground_state": {"method": "r²SCAN", "program": "dft", "energy_above_hull_meV_per_atom": 0}, "notes_on_the_results": {"notes": ["By their coarse meshes of k-points, the list's energies can be several meV off.", "Spins are opposed in all of the Rh–Rh pairs at 4.98 Å and in none at 5.15 Å. The spins form alternating (001) layers, 5.0 Å apart.", "This is the lowest state found from six collinear starts. The list's distances and energies, per Rh, are from rougher runs with fewer k-points, on the structure relaxed from parallel spins. With the full k-points, and relaxed only where that promised a gain, this state lies 3.1 meV per Rh below parallel spins. Relaxing this order promised next to no gain, so its structure is the one to which the parallel start relaxed. The list leaves out further states, from +0.2 up.", "Without a U, the gap in r²SCAN of a compound with moments on an open d shell can be several times too narrow.", "The ground state leaves out spin–orbit coupling, which is strong on Rh, and can change or remove the moments, and with them the order and any gap."]}}